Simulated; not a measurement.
{"formula": "PrCo2B2C", "space_group": "I4/mmm", "property": "orbital make-up of the electronic states", "method": {"name": "r²SCAN, with Löwdin's projections of the states", "program": "our DFT code", "known_error": "In our tests on 61 crystals, our DFT code and VASP agreed within 0.05 eV on a centre and 1 point on a share nine times in ten, but another choice of orbitals often changes a share by 10 to 60% of itself, and typically moves a centre by 0.1 eV, or by 0.3 for an early metal's d and 0.7 for a metal's p."}, "notes": ["Our DFT code projects the states on free atoms' orbitals, made orthogonal by Löwdin's method, and our own script averages over energy, so counts and shares are approximate.", "A shell's centre is the mean energy of the middle 80% of its filled states, over all its element's atoms, and its marks are the means around their 10% and 90% points. Its count includes its share of the bonds, so a formally empty shell has one too.", "Energies are from the Fermi level, and states are counted down to −12 eV, or −17 for Pr 5d, B 2p and C 2p. A shell may have gaps between its marks, so its centre is a mean and needn't be a level. Weight in a distant band can pull a mark far out, and the centre too.", "Densities of states are of both spins, and are converged to about 5%, except beside narrow peaks and in dips. Those at the Fermi level are averaged over about 0.1 eV, so beside a steep edge they take in its tail.", "The rest of the states lies in shells that aren't named, such as most elements' outer s, or in no orbital, as between the atoms. Most metals' empty p shells aren't projected on, so their neighbours' counts and shares take in part of that weight.", "The d shell of Pr is wide enough to take in part of the neighbours' states, so its weight in the filled states and at the Fermi level can be too high.", "The remaining notes are on the crystal's structure and ground state.", "Pr is calculated as trivalent, with its 4f electrons held in the core, so their moment and levels are left out. Its PAW file is pslibrary's, regenerated with an added f projector that was set by agreement with VASP.", "r²SCAN puts the magnetic metals Cr, Fe and Co too low in energy beside many of their compounds, so one that has been made can seem unstable, most of all where that element is among its competing phases.", "r²SCAN can give a metal moments that are too large, or that the real one lacks, and can choose the wrong order."], "structure": {"cell": {"a": 3.657, "c": 10.328}, "sites": [["Pr", "2a", 0, 0, 0], ["Co", "4d", 0, 0.5, 0.25], ["B", "4e", 0, 0, 0.3542], ["C", "2b", 0, 0, 0.5]], "relaxed_in": "r²SCAN", "starting_structure": "a calculated one from the Materials Project"}, "values": {"filled_shells": {"Pr 5d": {"electrons_per_atom": 2.0, "centre_eV": -3.29, "lower_mark_eV": -10.1, "upper_mark_eV": -0.6}, "Co 3d": {"electrons_per_atom": 7.8, "centre_eV": -1.95, "lower_mark_eV": -4.1, "upper_mark_eV": -0.6}, "B 2p": {"electrons_per_atom": 2.6, "centre_eV": -4.06, "lower_mark_eV": -7.7, "upper_mark_eV": -1.5}, "C 2p": {"electrons_per_atom": 3.2, "centre_eV": -4.35, "lower_mark_eV": -9.1, "upper_mark_eV": -0.8}}, "states_at_the_fermi_level_per_eV_per_atom": 0.34, "mean_states_per_eV_per_atom_in_ranges_from_the_fermi_level": {"−1.5 to 0 eV": 0.93, "−0.3 to 0 eV": 0.48, "0 to 0.3 eV": 0.3, "0 to 1.5 eV": 0.43}, "shares_at_the_fermi_level_percent": {"Co 3d": 75, "Pr 5d": 9, "B 2p": 6, "C 2p": 5, "the rest": 4}, "states_at_the_fermi_level_per_eV_per_atom_of_its_element": {"Pr 5d": 0.19, "Co 3d": 0.76, "B 2p": 0.065, "C 2p": 0.096}}, "ground_state": {"method": "r²SCAN", "program": "our DFT code", "energy_above_hull_meV_per_atom": 86, "magnetic_order_without_4f_moments": "antiferromagnetic"}, "notes_on_the_results": {"notes": ["Within 1.5 eV of the Fermi level the density of states, per eV and atom and averaged over about 0.1 eV, is highest (1.46) at −1.00 eV. It stays above half of that from −1.88 to −0.43 eV, which reaches beyond those 1.5 eV. Within 1.5 eV of the Fermi level it is lowest (0.30) at +0.25 eV."]}, "run_times": {"this_property": ["Our DFT code, r²SCAN single point with density of states (12 atoms, 400 k-points, 2,268-point k-mesh for the density of states, spin-polarised): 61 s on 16 vCPUs (AMD EPYC)."]}}